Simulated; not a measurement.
{"title": "N in place of As, by its depth in InAs(110)", "sort": "surface segregation", "process": "epitaxy on InAs from the vapour, or its doping, pretreatment or contamination", "equation": "N (deep) + As (shallow) → N (shallow) + As (deep)", "surface": "InAs(110): unreconstructed, and the face of cleavage rather than the usual one of growth. It is clean.", "series": [{"series": "surface segregation, as the dopant changes (its sublattice: anion sites; crystal: InAs; face: (110); cover: none)", "what_changes": "the dopant", "here": "N"}, {"series": "surface segregation, as the crystal changes (dopant: N; its sublattice: anion sites; face: (110); cover: none)", "what_changes": "the crystal", "here": "InAs"}], "method": {"slab": "The slab has 9 atomic layers, and was built at the bulk's r²SCAN+rVV10 lattice constants. Its lowest layer is held, as is the underside's ending of H. The top's reconstruction and cover were chosen, and weren't tested against others. The dopant was relaxed from the lattice's sites. No other form, such as an interstitial, was searched for. For this record DFT relaxed all but the 24 held atoms of the slab's 120 (In₅₄As₅₃NH₁₂), in a periodic cell of 12.90 by 12.17 Å at 90° (1.57 nm²) that is 32.5 Å high.", "dft": "Plane-wave PAW DFT in our DFT code, with a cutoff of 510 eV (around which the plane waves fade out), a 2×2 mesh of k-points shifted from Γ by 0.5 and 0.5 of a step, Gaussian smearing of 0.02 eV and a dipole correction. Structures were converged on r²SCAN+rVV10's own forces, to 0.03 eV/Å unless a doubt says otherwise, by our optimiser, in which a learned potential only chooses the next point. Each energy is then a single point with a search for lower electronic states, magnetic ones included. The values in HSE06-D3(BJ), rev-vdW-DF2, RPBE and ωB97M-V are such single points on r²SCAN+rVV10's structures, and not those methods' own minima or saddles. RPBE has no dispersion term, so can put a state that dispersion binds, as it does a large adsorbed molecule, far too high.", "search": "Each slab was relaxed by DFT from the built lattice, with no search for rebuilt forms, so a lower form may exist."}, "known_errors": ["This sort of step missed our check against measurements. Against 6 measured segregation enthalpies on Si(001) and Ge(001), r²SCAN+rVV10 was off by 0.29 eV on average (53% of their mean size), and too low in 4. On the same structures the error was 0.30 eV (53%) in HSE06-D3(BJ), 0.26 eV (47%) in rev-vdW-DF2, 0.28 eV (51%) in RPBE. Of 9 differences over 0.3 eV between those cases, r²SCAN+rVV10 had the right sign in 8, and was off by 0.39 eV (72%) on average. The references are all one laboratory's, from growth that may not have reached equilibrium, and no compound was checked.", "On our structures, mostly of non-metals, VASP's single points repeated 133 of r²SCAN+rVV10's barriers to 0.008 eV on average (1% of their mean size), and 159 reaction energies to 0.012 eV (1%). A finer k-mesh moved such values by under 0.01 eV on average (under 1%), and by 0.17 eV at most.", "Segregation energies can depend more on the k-mesh than that average, where the dopant gives a carrier. A dopant can also give its carrier to the surface's own states, and its energy then needn't have levelled off by the deep reference's layer.", "Energies are electronic ones, extrapolated to no smearing, with no zero-point, thermal or entropy terms and no spin–orbit coupling. They hold for this slab and coverage, and the slab's size wasn't varied for this case."], "values": [{"quantity": "segregation energy to the top atomic layer", "definition": "The neutral slab's energy with the N atom there, less that with it in the sixth atomic layer, so it's negative where the shallower site is favoured. There is one N atom to 157 Å² of the face, so neither state is the dilute bulk's.", "eV": {"r²SCAN+rVV10": 0.09, "HSE06-D3(BJ)": -0.05, "rev-vdW-DF2": 0.18, "RPBE": 0.13, "ωB97M-V": 0.04}, "agreement": "The slab's 4 methods with dispersion disagree on the sign, and span 0.23 eV. RPBE, without dispersion, has the same sign as r²SCAN+rVV10."}, {"quantity": "segregation energy to the second atomic layer", "definition": "As for the value before, at this site.", "eV": {"r²SCAN+rVV10": -0.2, "HSE06-D3(BJ)": -0.23, "rev-vdW-DF2": -0.16, "RPBE": -0.19, "ωB97M-V": -0.24}, "agreement": "The slab's 4 methods with dispersion agree on the sign, and span 0.08 eV, or 40% of r²SCAN+rVV10's value. RPBE, without dispersion, has the same sign as r²SCAN+rVV10."}, {"quantity": "segregation energy to the third atomic layer", "definition": "As for the value before, at this site.", "eV": {"r²SCAN+rVV10": 0.1, "HSE06-D3(BJ)": 0.1, "rev-vdW-DF2": 0.1, "RPBE": 0.11, "ωB97M-V": 0.11}, "agreement": "The slab's 4 methods with dispersion agree on the sign, and span 0.01 eV. RPBE, without dispersion, has the same sign as r²SCAN+rVV10."}, {"quantity": "segregation energy to the fourth atomic layer", "definition": "As for the value before, at this site.", "eV": {"r²SCAN+rVV10": -0.03, "HSE06-D3(BJ)": -0.03, "rev-vdW-DF2": -0.03, "RPBE": -0.04, "ωB97M-V": -0.03}, "agreement": "The slab's 4 methods with dispersion agree on the sign, and span 0.00 eV."}], "states": {"about": "All of these are r²SCAN+rVV10's, unless a key names another method. An atom's number is its place in the cell, and a bonded neighbour is any atom within about 1.3 times the sum of the covalent radii, which at a saddle can be a mere contact. A slab's gap and edges are those of the whole thin slab at its k-points, surface states and underside included, so they aren't the material's own. Those points omit Γ, so they can overstate even the slab's gap, and serve only to compare states. The dipole is the whole cell's, and is positive where its positive end is on top.", "each": [{"state": "N in the top atomic layer", "formula": "In₅₄As₅₃NH₁₂", "forms_relaxed_by_dft": 1, "bonded_neighbours_Å": {"N4": "In7 2.10, In8 2.10, In16 2.14"}, "bader_charges_e": {"N4": -1.44}, "gap_eV": {"r²SCAN+rVV10": 1.41, "HSE06-D3(BJ)": 1.75}, "band_edges_from_the_vacuum_eV": {"r²SCAN+rVV10": {"highest_filled": -5.14, "lowest_empty": -3.73}, "HSE06-D3(BJ)": {"highest_filled": -5.28, "lowest_empty": -3.53}}, "dipole_e_Å": 0.19, "positions_Å": "N4 2.15 4.50 24.07; In7 0.25 5.38 24.04; In8 4.06 5.38 24.04; In16 2.15 2.98 22.56"}, {"state": "N in the second atomic layer", "formula": "In₅₄As₅₃NH₁₂", "forms_relaxed_by_dft": 1, "bonded_neighbours_Å": {"N20": "In8 2.18, In23 2.24, In22 2.24, In32 2.25"}, "bader_charges_e": {"N20": -1.45}, "gap_eV": {"r²SCAN+rVV10": 1.36, "HSE06-D3(BJ)": 1.7}, "band_edges_from_the_vacuum_eV": {"r²SCAN+rVV10": {"highest_filled": -5.31, "lowest_empty": -3.95}, "HSE06-D3(BJ)": {"highest_filled": -5.44, "lowest_empty": -3.75}}, "dipole_e_Å": 0.07, "positions_Å": "In8 4.30 5.91 23.75; N20 4.30 7.49 22.25; In22 2.46 8.77 22.43; In23 6.14 8.77 22.43; In32 4.30 6.18 20.42"}, {"state": "N in the third atomic layer", "formula": "In₅₄As₅₃NH₁₂", "forms_relaxed_by_dft": 1, "bonded_neighbours_Å": {"N28": "In40 2.23, In16 2.25, In32 2.25, In31 2.25"}, "bader_charges_e": {"N28": -1.44}, "gap_eV": {"r²SCAN+rVV10": 1.27, "HSE06-D3(BJ)": 1.6}, "band_edges_from_the_vacuum_eV": {"r²SCAN+rVV10": {"highest_filled": -5.27, "lowest_empty": -4.0}, "HSE06-D3(BJ)": {"highest_filled": -5.4, "lowest_empty": -3.8}}, "dipole_e_Å": 0.11, "positions_Å": "In16 2.15 3.19 22.09; N28 2.15 4.46 20.24; In31 0.30 5.75 20.23; In32 4.00 5.75 20.23; In40 2.15 3.15 18.43"}, {"state": "N in the fourth atomic layer", "formula": "In₅₄As₅₃NH₁₂", "forms_relaxed_by_dft": 1, "bonded_neighbours_Å": {"N44": "In32 2.23, In56 2.24, In47 2.25, In46 2.25"}, "bader_charges_e": {"N44": -1.44}, "gap_eV": {"r²SCAN+rVV10": 1.26, "HSE06-D3(BJ)": 1.59}, "band_edges_from_the_vacuum_eV": {"r²SCAN+rVV10": {"highest_filled": -5.29, "lowest_empty": -4.03}, "HSE06-D3(BJ)": {"highest_filled": -5.42, "lowest_empty": -3.84}}, "dipole_e_Å": 0.1, "positions_Å": "In32 4.30 6.18 19.89; N44 4.30 7.49 18.09; In46 2.46 8.78 18.12; In47 6.15 8.78 18.12; In56 4.30 6.19 16.27"}, {"state": "N in the sixth atomic layer", "formula": "In₅₄As₅₃NH₁₂", "forms_relaxed_by_dft": 1, "bonded_neighbours_Å": {"N68": "In80 2.24, In56 2.24, In71 2.25, In70 2.25"}, "bader_charges_e": {"N68": -1.44}, "gap_eV": {"r²SCAN+rVV10": 1.26, "HSE06-D3(BJ)": 1.59}, "band_edges_from_the_vacuum_eV": {"r²SCAN+rVV10": {"highest_filled": -5.28, "lowest_empty": -4.02}, "HSE06-D3(BJ)": {"highest_filled": -5.42, "lowest_empty": -3.82}}, "dipole_e_Å": 0.1, "positions_Å": "In56 4.30 6.18 15.62; N68 4.30 7.48 13.79; In70 2.45 8.77 13.79; In71 6.15 8.77 13.80; In80 4.30 6.18 11.98"}]}, "run_times": ["r²SCAN+rVV10 relaxation in our DFT code, with the learned potential PET-MAD choosing the steps, 5 runs (120 atoms): 279 to 988 s each on 16 vCPUs (AMD EPYC, Intel Xeon).", "r²SCAN+rVV10 single point in our DFT code, with a search for lower electronic states, 5 runs (120 atoms): 285 to 673 s each on 16 vCPUs (AMD EPYC, Intel Xeon, Intel Xeon Platinum 8488C).", "rev-vdW-DF2 single point in our DFT code, with a search for lower electronic states, 5 runs (120 atoms): 318 to 826 s each on 16 vCPUs (Intel Xeon, Intel Xeon 6975P-C, Intel Xeon Platinum 8488C).", "RPBE single point in our DFT code, with a search for lower electronic states, 5 runs (120 atoms): 194 to 603 s each on 16 vCPUs (AMD EPYC, Intel Xeon).", "HSE06-D3(BJ) single point in our DFT code, with a search for lower electronic states, 5 runs (120 atoms): 882 to 1,009 s each on 32 vCPUs (AMD EPYC).", "ωB97M-V single point in our DFT code, with a search for lower electronic states, 4 runs (120 atoms): 3,758 to 4,172 s each on 32 vCPUs (AMD EPYC).", "ωB97M-V single point in our DFT code, with a search for lower electronic states (120 atoms): 152 s on one H100."]}